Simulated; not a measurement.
{"film": "amorphous Ga–Zn oxide (Ga:Zn = 2:1)", "defect": "an oxygen vacancy", "method": "Plane-wave PAW DFT in VASP 6.6.1, with the potentials In_d, Ga_d_GW, Zn, O and H, at 450 eV, in a periodic amorphous cell of about 72 metal atoms, made self-consistent at the one k-point (¼, ¼, ¼). Each run begins with a rough one in PBEsol, which in a charged cell gives a BRMIX warning, as it starts from neutral atoms. Every run is a single point at a structure that r²SCAN relaxed in our DFT code, in a cell that a learned potential had quenched. A defect's structure is a minimum from a search about one site. It needn't be the lowest there, nor its charge the stable one. The cell has one defect for about 100 O, and a uniform background cancels any charge. Its O are matched to the perfect film's by the least movement, which also names any vacant site, and a distance from the defect is from the nearest of that site and its H. r²SCAN and LAK are meta-GGAs, and HSE06 is a screened hybrid. A shift is a core electron's binding energy, as XPS sees it, less its element's mean in the perfect cell. An initial-state shift has no hole, and is that of the depth of r²SCAN's 1s level, for the metals too. A shift with the hole comes from the cost in total energy of taking an electron from one atom's O 1s, In 3d, Ga 2p or Zn 2p shell and out of the cell, while the valence electrons relax, without spin, and the atoms and the other core electrons are held. That cost less the 1s level's depth is set against its mean over eight O, or two atoms of that metal, drawn at random from the perfect cell, and the difference is added to the initial-state shift. A defect's cell is aligned with the perfect one on the levels of the half of the atoms that lie furthest from the defect. The atoms described are any hydroxyl's O, the nearest metal to any H on metal and, where electrons are trapped, the nearby metal or pair of metals whose spheres gain most s electrons in r²SCAN. Beside an H, those must also match the metals that hold the electrons in our DFT code. If that leaves no O or no metal, the most changed one is added, which is that within 4 Å whose 1s level the defect moves most, up or down. In, Ga and Zn count as bonded to O within 2.65, 2.35 and 2.5 Å, and to H within 2.45, 2.2 and 2.25, and H to O within 1.3.", "film's_making": "The film is modelled by 8 cubic, periodic and stoichiometric cells of 168 atoms, with no surface and no hydrogen of their own. A learned potential cooled each from a melt, at 10 K/ps from 1,900 to 700 K, at no pressure. r²SCAN relaxed the cells to zero pressure, though a cube keeps a shear stress of about 1 GPa, and aged them: it put a vacancy (neutral, and +2) or a proton at each O, or a hydride beside each metal atom, relaxed, undid that and relaxed again, and kept any form that was over 0.04 eV lower with no O–O or metal–metal bond. A wider search can still find lower ones. A sputtered or ALD film isn't made so, and its structure may differ.", "known_errors": "An initial-state shift can have the wrong sign beside a defect: in our first 450 or so defects, r²SCAN's hole added 0.4 to 1.0 eV at a hydroxyl, and took 0.3 to 1.0 eV from a metal with trapped electrons, 0.2 ± 0.1 from a hydride's metal and 0.1 ± 0.2 from an O beside a vacancy. Beside a charged defect that was alone, with no free carriers, the shifts would be roughly 0.2 eV higher for each positive charge and lower for each negative one, which can be 100% of them, and that isn't added. The few drawn atoms leave the zero of the shifts with a hole unsure by about 0.04 eV, or 8% of a shift of 0.5 eV. In five defects' cells, a cutoff of 600 eV or four k-points moved r²SCAN's shifts by at most 0.01 eV, or 2% of their mean size. Between gases, such shifts were within about 5% of those of PySCF with all electrons, though each metal had only two or three gases. No larger cell was tried, and no second code has repeated a film.", "lab_check": "Against hydroxyls' measured O 1s shifts in eight crystalline hydroxides and oxyhydroxides, r²SCAN's were 14% (0.16 eV) off on average, mostly too small, which passes our bar of 25%. LAK's and HSE06's were 12% off. In amorphous InGaZnO₄, ZnGa₂O₄ and ZnAl₂O₄, seven separations of O 1s from a metal's line, less the same in that metal's own oxide, were 92% (0.23 eV) off in r²SCAN, which misses that bar, though the sources themselves scatter by 0.1 to 0.3 eV. The shifts of metal–metal bonds in GaSe and InSe had the right sign and were 33% too small, but are too few for a test. No shift at a vacancy or a hydride was checked.", "series": "XPS shifts: oxygen vacancies in amorphous Ga–Zn oxide (Ga:Zn = 2:1)", "cell": {"name": "cell 2, site 156", "atoms_with_no_defect": "Ga48 Zn24 O96", "side_Å": 12.77, "film's_density_g/cm³": 5.08}, "charge": "+2", "metals_about_the_vacant_site_in_the_perfect_film": "Ga3", "atoms_within_4_Å_of_the_defect_or_described_below,_by_their_numbers_in_this_cell,_xyz_in_Å": "the vacant site: 0.00 0.00 0.00; O 150: 1.56 -0.15 -0.44; Ga 5: 1.32 -0.53 1.42; O 152: -0.87 -1.89 -0.74; Ga 38: 0.73 -1.42 -1.56; O 139: -0.31 -0.91 2.23; Ga 37: -2.31 -0.69 -0.33; O 79: -0.41 2.16 1.71; O 96: -2.88 0.50 1.00; O 76: 1.23 2.44 -1.53; Zn 56: 0.12 3.13 -0.01; Ga 16: 2.58 1.19 -1.34; O 147: -2.55 0.30 -1.84; O 80: 0.79 -0.53 -3.14; O 125: 2.10 0.86 2.38; O 130: 2.42 -1.95 1.46; Ga 44: -2.09 1.73 2.19; O 131: -1.81 3.00 -0.58; Ga 39: -1.61 -2.22 2.28; O 100: -2.85 -2.22 0.76; Ga 12: 1.12 2.40 2.70; Ga 26: -2.32 2.14 -2.14; O 122: 1.86 -2.93 -1.60; Ga 2: -1.57 -3.63 -0.17", "atoms": [{"line": "O 1s of atom 152", "is": "the most changed O within 4 Å", "neighbours_(and_how_many_O_each_metal_has)": "Ga at 1.85 Å (4 O), Ga at 1.92 Å (4 O), Ga at 1.96 Å (5 O)", "from_the_defect_Å": 2.21, "in_the_perfect_film": "Ga at 1.85 Å (5 O), Ga at 1.94 Å (5 O), Ga at 1.97 Å (5 O)", "moved_from_there_Å": 0.35, "initial-state_shift_in_r²SCAN_eV": 1.08, "of_which_the_change_from_the_perfect_film_eV": 1.2, "shift_with_the_hole_eV": {"r²SCAN": 1.05, "LAK": 1.1, "HSE06": 1.12}}, {"line": "Ga 2p of atom 37", "is": "the most changed metal within 4 Å", "neighbours": "O at 1.82, 1.87, 1.92 and 1.96 Å; nearest metal Ga at 3.03 Å", "from_the_defect_Å": 2.44, "in_the_perfect_film": "O at 1.87, 1.92, 1.94, 1.97 and 2.18 Å; nearest metal Ga at 2.94 Å", "moved_from_there_Å": 0.51, "initial-state_shift_in_r²SCAN_eV": 1.13, "of_which_the_change_from_the_perfect_film_eV": 0.83, "shift_with_the_hole_eV": {"r²SCAN": 1.04, "LAK": 1.09, "HSE06": 1.12}}], "other_atoms_within_4_Å": {"columns": "the atom (and its neighbours), its distance from the defect in Å, its initial-state shift in r²SCAN, and the change in that from the perfect film, in eV", "rows": ["O 150 (Ga3, was Ga2Zn) 1.63 0.85 1.17", "Ga 5 (4 O) 2.01 0.29 0.49", "Ga 38 (4 O, was 5 O) 2.23 0.60 0.62", "O 139 (Ga2Zn) 2.43 0.59 0.51", "O 79 (Ga2Zn) 2.78 0.02 0.10", "O 96 (Ga3) 3.09 0.56 0.29", "O 76 (Ga2Zn) 3.13 0.15 -0.02", "Zn 56 (5 O) 3.13 -0.28 -0.11", "Ga 16 (4 O) 3.14 0.41 0.66", "O 147 (Ga2Zn) 3.16 0.35 0.35", "O 80 (Ga3) 3.28 0.26 0.49", "O 125 (Ga3) 3.29 0.53 0.10", "O 130 (GaZn2) 3.43 -0.39 0.23", "Ga 44 (4 O) 3.48 -0.04 -0.06", "O 131 (Ga2Zn) 3.55 0.02 -0.03", "Ga 39 (4 O) 3.57 0.97 0.41", "O 100 (Ga4) 3.69 1.07 0.58", "Ga 12 (4 O) 3.78 0.09 0.01", "Ga 26 (4 O) 3.81 -0.11 0.09", "O 122 (Ga3) 3.82 1.11 0.70", "Ga 2 (5 O) 3.96 0.46 0.51"]}, "initial-state_shifts_in_r²SCAN_of_the_cell's_95_O": {"mean_change_from_the_perfect_film_of_the_13_within_4_Å_eV": 0.44, "greatest_eV": {"here": 1.11, "at_the_same_sites_in_the_perfect_film": 0.93}, "number_over_+0.8_eV": {"here": 8, "at_the_same_sites_in_the_perfect_film": 3}}, "rough_addition_to_the_shifts_beside_the_defect_if_it_were_alone,_with_no_background_or_free_carriers,_as_a_point_charge_in_the_film's_calculated_static_permittivity_eV": 0.5, "mean_seconds_for_one_hole_on_16_vCPUs,_with_the_last_two_starting_from_r²SCAN's_orbitals": {"the start in PBEsol": 210, "r²SCAN": 248, "LAK": 278, "HSE06": 2420}, "run_times": ["r²SCAN ground state, with core levels and field gradients, in VASP, 2 runs (167 to 168 atoms): 451 to 725 s each on 16 vCPUs (AMD EPYC, Intel Xeon).", "single points with a core hole in r²SCAN, then LAK, then HSE06, in VASP, 2 runs (167 atoms): 2,984 to 3,330 s each on 16 vCPUs (AMD EPYC, Intel Xeon).", "LAK ground state, with core levels and field gradients, in VASP (167 atoms): 457 s on 16 vCPUs (AMD EPYC).", "HSE06 ground state, with core levels and field gradients, in VASP (167 atoms): 3,021 s on 16 vCPUs (AMD EPYC)."]}